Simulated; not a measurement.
{"formula": "Y2Ru2O7", "space_group": "Fd-3m", "property": "magnetic ordering temperature, exchange couplings and magnons", "method": {"name": "r²SCAN linear response, with a classical Monte Carlo", "program": "The DFT code and UppASD 6.0.2", "known_error": "On insulators it came within a fifth of the measured ordering temperature for 10 of 16 in our first test, but within a quarter for only 3 of 11 in a second, where it gave 0.5 to 5 times the measured one."}, "notes": ["These values belong to the calculated collinear order, which may well not be the real one, and another order would have others.", "The spins are turned slightly, with all the electrons free to relax, and the energy is mapped on E = −Σ J e·e over pairs of unit vectors, so a positive J favours parallel spins.", "The response is on a k-mesh of 64 points, with 452 empty bands and a smearing of 0.05 eV.", "The model leaves out anisotropy, which can hold a collinear order against a small gain.", "The Curie–Weiss temperature is much rougher than an ordering temperature, and can have the wrong sign where couplings compete.", "A coupling's neighbours are the number of such pairs that an atom of its first site has, on average.", "With the same couplings, quantum spins S would have mean-field and Curie–Weiss temperatures (S + 1)/S times as large as these classical ones.", "The remaining notes are on the crystal's structure and ground state.", "r²SCAN can choose the wrong magnetic order, or give one to a crystal that really has none."], "caution": "Some of these results are doubtful; see the notes after them.", "values": {"neel_temperature_K": null, "mean_field_temperature_K": null, "curie_weiss_temperature_K": -450, "model_keeps_the_order": false, "magnon_bandwidth_meV": null, "mean_spins_with_what_they_induce_μB": {"Ru": 1.86}, "chief_couplings": [{"pair": "Ru–Ru", "distance_Å": 3.59, "neighbours": 2, "spins": "opposed", "J_meV": -25.3}, {"pair": "Ru–Ru", "distance_Å": 3.59, "neighbours": 4, "spins": "half opposed", "J_meV": -15.9}, {"pair": "Ru–Ru", "distance_Å": 6.21, "neighbours": 12, "spins": "33% opposed", "J_meV": {"from": -0.9, "to": -0.5}}, {"pair": "Ru–Ru", "distance_Å": 7.18, "neighbours": 4, "spins": "opposed", "J_meV": 1.4}, {"pair": "Ru–Ru", "distance_Å": 7.18, "neighbours": 2, "spins": "parallel", "J_meV": 1.0}, {"pair": "Ru–Ru", "distance_Å": 7.18, "neighbours": 6, "spins": "67% opposed", "J_meV": -0.3}]}, "measured": ["The measured magnetic order is antiferromagnetic, with k = 0, by diffraction, at low temperature (quoted by van Duijn et al., arXiv:0707.2678, 2007).", "The measured Néel temperature is 77 K, by heat capacity and susceptibility (quoted by van Duijn et al., arXiv:0707.2678, 2007).", "A real order can be non-collinear, or repeat over a longer distance than any of the few arrangements that are calculated.", "Measured: Curie-Weiss temperature -1100 K (pyrochlore)."], "structure": {"origin_choice": 2, "cell": {"a": 10.149}, "sites": [["Y", "16c", 0, 0, 0], ["Ru", "16d", 0.5, 0.5, 0.5], ["O", "8a", 0.125, 0.125, 0.125], ["O", "48f", 0.4138, 0.125, 0.125]], "relaxed_in": "r²SCAN", "starting_structure": "a calculated one from the Materials Project"}, "ground_state": {"method": "r²SCAN", "program": "dft", "energy_above_hull_meV_per_atom": 0, "magnetic_order": "antiferromagnetic", "kind_of_order_is_decided_in_this_method": false}, "notes_on_the_results": {"notes": ["In this calculation it is an insulator.", "All of one atom's couplings add up to: Ru +54.9 meV. In such a sum each counts as positive where it favours this order. The model fades them out between 7 and 14 Å, and each sum is of the faded ones, though the chief couplings are given whole. Pairs that the crystal's symmetry relates have different couplings in this order, which no Heisenberg model would give. The couplings are therefore averaged for all but the magnons, and then add up to: Ru +33.7 meV. In the model, parallel spins lie 75 meV per spin above this order, with the structure held.", "Cooled in UppASD, the model ends in another collinear order, 6.4 meV per spin below this order. That gain is 27.4% of the cooled state's energy. In that state the Ru–Ru pairs at 3.59 Å that are opposed in this order have a mean cosine of −0.50, and the Ru–Ru pairs at 3.59 Å that are parallel in this order have a mean cosine of 0.00.", "In a classical Monte Carlo (UppASD) the cooled state orders at 50 K, against 180 K in mean field. Since that state isn't the collinear order that was calculated, neither of its temperatures is given as a value. Couplings from small turns may not hold so far from the calculated order, so they suggest only that turning some spins would lower it.", "The remaining notes are on the crystal's structure and ground state.", "The magnetic order is undecided, since the states that were compared may fill their orbitals differently.", "In its magnetic order, a distortion shifts atoms by up to 0.02 Å, which is averaged out in the structure that is given.", "Without a U, the gap in r²SCAN of a compound with moments on an open d shell can be several times too narrow.", "The ground state leaves out spin–orbit coupling, which is strong on Ru, and can change or remove the moments, and with them the order and any gap."]}, "run_times": {"this_property": ["r²SCAN single point (44 atoms, 36 k-points, spin-polarised, light settings): 29 s on 16 vCPUs (AMD EPYC).", "r²SCAN single point with exchange couplings (44 atoms, 64 k-points, spin-polarised): 35 min on 16 vCPUs (AMD EPYC).", "UppASD, classical Heisenberg Monte Carlo temperature scan with the model's ground state and spin waves (8 spins and 744 couplings per cell, supercells of some thousands of spins): 32 s on 16 vCPUs (AMD EPYC).", "Together these used 9.6 vCPU-hours."]}}